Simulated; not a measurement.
{"material": "amorphous Ta₆₈Si₁₃Ti₁₃Ga₆ oxide", "family": "optical oxide films and glasses", "design": {"base": "Ta", "second": "Si", "second_percent": 13, "third": "Ti", "third_percent": 13, "fourth": "Ga", "fourth_percent": 6}, "nominal_atomic_percent": {"Ga": 1.81, "O": 69.79, "Si": 3.93, "Ta": 20.54, "Ti": 3.93}, "method": "One cell of this glass, which learned potentials quenched from the melt and DFT then relaxed. One cell's values scatter about the glass's. Springs kept the hot anions from pairing. So fast a quench leaves more disorder than a real glass has, and the composition may really crystallise or unmix. VASP then calculated the cells in r²SCAN+rVV10 at one k-point, without spin. A cell counts as relaxed if no force is over 0.15 eV/Å. A learned potential proposes how the ions follow a strain or a field, and directions in which it slides are pinned. That can leave one cell's modulus a fifth too high. The moduli are Voigt's averages, an upper bound. Neighbours are counted within 1.32 times the cation's usual distance to its three nearest anions, and their means are over the cations. The mean bond length averages each kind of bond's median. The formation energy is from the elements' crystals and molecules, whose runs had their own cutoff and k-meshes, with no correction. The electrons' responses are plain r²SCAN's. The spectrum is of independent electrons on a finer mesh, with the empty bands raised by HSE06's shift. Tauc's line is fitted where α is 30,000 to 200,000 per cm, and no gap is given where it ends well below the cells' lowest transitions. The index is at 633 nm, from ε∞ in a finite field, with that spectrum's dispersion.", "check_against_measurements": {"summary": "Against measurements on dense films and bulk glasses of oxides and oxynitrides, this method's mean error, and its root-mean-square error in a change, were: density 1% low and 5% (45 cases); Young's modulus 18% low and 21% (29 cases); index 1% high and 3% (34 cases); dielectric constant κ 3% low and 37% (76 cases); Tauc gap 13% low and 23% (31 cases, and 1 with no value). Over amorphous materials of all sorts, they were 1% high and 2% for 50 bond lengths, and 1% high and 13% for 53 coordination numbers. No formation energy or thermal conductivity was compared.", "properties": {"density": {"bar": "met", "least_change_taken_as_resolved": "12%"}, "Young's modulus": {"bar": "missed, with an error in a change of 21% (23% among films), against a bar of 11% and 64% for predicting no change", "least_change_taken_as_resolved": "26%"}, "refractive index": {"bar": "missed, with an error in a change of 4.1% among films, against a bar of 3.5% and 19% for predicting no change", "least_change_taken_as_resolved": "7%"}, "dielectric constant κ": {"bar": "missed, with an error in a change of 37% (45% among films), against a bar of 15% and 90% for predicting no change", "least_change_taken_as_resolved": "57%"}, "Tauc gap": {"bar": "missed, with an error in a change of 23%, against a bar of 9% and 39% for predicting no change", "least_change_taken_as_resolved": "26%"}, "mean bond length": {"bar": "missed, with an error in a change of 2.7% among films, against a bar of 2% and 22% for predicting no change", "least_change_taken_as_resolved": "4%"}, "mean coordination number": {"bar": "missed, with an error in a change of 13% (15% among films), against a bar of 10% and 69% for predicting no change", "least_change_taken_as_resolved": "17%"}}}, "atoms_in_the_cell": {"Ga": 2, "O": 69, "Si": 4, "Ta": 20, "Ti": 4}, "density_g_per_cm3": 6.785, "mean_coordination": 5.5, "mean_bond_length_angstrom": 1.939, "formation_energy_ev_per_atom": -2.991, "failures": ["It gave no elastic constants."], "structure_from_the_learned_potential": {"cubic_cell_side_angstrom": 10.838, "positions_angstrom": {"Ga": [[10.362, 4.354, 8.001], [4.106, 10.233, 8.644]], "O": [[0.318, 5.998, 7.423], [10.781, 9.18, 0.236], [4.735, 7.691, 5.524], [10.747, 4.661, 9.823], [6.658, 5.957, 9.927], [2.141, 3.574, 3.956], [1.958, 7.822, 1.36], [9.058, 5.391, 3.598], [2.639, 2.319, 1.928], [3.139, 2.489, 6.366], [5.485, 3.844, 9.505], [8.743, 7.419, 1.649], [5.03, 5.112, 4.04], [10.515, 3.151, 3.837], [7.915, 3.908, 10.089], [6.689, 5.552, 1.707], [2.32, 10.38, 0.743], [1.428, 1.714, 10.5], [9.069, 7.13, 5.641], [9.862, 0.771, 6.712], [7.108, 0.815, 10.3], [3.428, 5.494, 6.462], [7.234, 2.606, 7.906], [10.717, 7.621, 3.365], [6.864, 2.685, 1.348], [2.593, 7.808, 7.253], [3.967, 0.939, 9.559], [5.558, 9.056, 8.24], [6.172, 4.168, 6.422], [5.78, 1.478, 6.002], [3.877, 6.235, 9.094], [6.646, 9.546, 5.731], [6.792, 7.363, 3.658], [1.399, 9.923, 5.991], [9.373, 7.35, 9.568], [4.559, 4.018, 1.319], [4.605, 2.31, 3.914], [9.844, 10.744, 9.116], [10.557, 8.703, 7.461], [8.12, 1.229, 2.905], [7.851, 8.195, 7.658], [7.508, 10.826, 7.819], [9.638, 3.845, 1.509], [6.39, 10.222, 2.737], [9.525, 1.595, 10.79], [0.351, 3.248, 6.48], [3.694, 8.81, 9.827], [2.034, 4.045, 8.203], [0.66, 5.267, 2.598], [0.198, 0.643, 1.903], [9.664, 2.688, 8.612], [2.274, 7.768, 4.428], [4.566, 8.182, 2.881], [10.524, 0.821, 4.288], [8.646, 5.235, 7.776], [3.236, 5.792, 2.606], [1.478, 7.048, 9.542], [2.289, 1.021, 4.326], [4.195, 10.117, 4.547], [3.736, 10.519, 6.876], [4.828, 6.983, 0.575], [5.904, 6.26, 7.633], [8.594, 10.241, 1.151], [8.806, 9.309, 3.821], [6.923, 8.492, 10.468], [8.19, 2.64, 5.471], [1.418, 1.313, 7.78], [4.945, 0.847, 1.233], [1.381, 10.078, 9.207]], "Si": [[6.899, 9.425, 7.323], [1.792, 2.769, 7.226], [10.137, 4.435, 2.899], [6.811, 2.656, 6.322]], "Ta": [[4.001, 1.13, 5.351], [6.846, 0.799, 1.354], [3.748, 3.768, 3.077], [8.865, 7.284, 3.804], [8.404, 1.249, 8.954], [6.266, 4.221, 0.428], [1.564, 6.899, 2.896], [1.829, 8.577, 10.455], [6.815, 4.669, 8.366], [2.992, 8.847, 5.788], [5.132, 6.476, 2.406], [0.183, 0.356, 10.761], [9.424, 10.809, 2.916], [5.841, 9.081, 4.052], [9.489, 7.209, 7.602], [8.743, 8.415, 0.164], [2.342, 5.99, 8.066], [3.21, 1.1, 0.429], [5.407, 7.403, 9.642], [0.398, 10.52, 7.487]], "Ti": [[9.665, 3.535, 10.574], [5.03, 5.885, 5.903], [1.264, 1.973, 3.286], [9.921, 2.15, 5.473]]}}, "structure_relaxed_by_dft": {"cubic_cell_side_angstrom": 10.813, "positions_angstrom": {"Ga": [[10.374, 4.342, 7.988], [4.073, 10.223, 8.63]], "O": [[0.338, 5.996, 7.409], [10.768, 9.192, 0.246], [4.725, 7.68, 5.511], [10.708, 4.7, 9.824], [6.626, 5.911, 9.894], [2.143, 3.568, 3.965], [1.974, 7.851, 1.4], [9.021, 5.37, 3.622], [2.578, 2.316, 1.945], [3.174, 2.502, 6.364], [5.443, 3.8, 9.424], [8.717, 7.398, 1.662], [4.992, 5.106, 4.021], [10.482, 3.128, 3.802], [7.864, 3.825, 10.038], [6.618, 5.478, 1.699], [2.316, 10.429, 0.703], [1.439, 1.784, 10.447], [9.047, 7.126, 5.646], [9.821, 0.79, 6.699], [7.094, 0.826, 10.283], [3.421, 5.474, 6.472], [7.258, 2.603, 7.849], [10.7, 7.586, 3.359], [6.85, 2.678, 1.373], [2.606, 7.792, 7.259], [3.973, 0.985, 9.51], [5.53, 9.046, 8.227], [6.145, 4.145, 6.384], [5.799, 1.447, 5.964], [3.886, 6.221, 9.093], [6.639, 9.523, 5.741], [6.77, 7.331, 3.648], [1.364, 9.866, 5.939], [9.374, 7.335, 9.566], [4.482, 3.84, 1.205], [4.596, 2.306, 3.884], [9.856, 10.759, 9.099], [10.499, 8.697, 7.461], [8.134, 1.225, 2.915], [7.803, 8.134, 7.675], [7.523, 10.788, 7.831], [9.529, 3.859, 1.51], [6.378, 10.211, 2.751], [9.493, 1.608, 10.784], [0.375, 3.245, 6.435], [3.698, 8.8, 9.832], [2.016, 4.032, 8.203], [0.643, 5.231, 2.562], [0.206, 0.664, 1.892], [9.702, 2.686, 8.613], [2.267, 7.663, 4.454], [4.543, 8.184, 2.883], [10.522, 0.802, 4.301], [8.629, 5.217, 7.767], [3.241, 5.745, 2.527], [1.501, 7.034, 9.562], [2.285, 1.013, 4.347], [4.176, 10.084, 4.543], [3.698, 10.502, 6.855], [4.836, 6.989, 0.588], [5.885, 6.25, 7.585], [8.564, 10.22, 1.162], [8.771, 9.281, 3.822], [6.931, 8.474, 10.431], [8.174, 2.662, 5.403], [1.418, 1.31, 7.739], [4.933, 0.847, 1.232], [1.397, 10.047, 9.16]], "Si": [[6.888, 9.396, 7.334], [1.812, 2.767, 7.203], [10.084, 4.422, 2.888], [6.809, 2.646, 6.268]], "Ta": [[4.002, 1.129, 5.337], [6.845, 0.797, 1.371], [3.727, 3.753, 3.033], [8.847, 7.274, 3.804], [8.39, 1.274, 8.946], [6.204, 4.165, 0.393], [1.571, 6.852, 2.892], [1.835, 8.583, 10.465], [6.785, 4.643, 8.324], [2.977, 8.82, 5.769], [5.131, 6.482, 2.424], [0.223, 0.403, 10.723], [9.435, 10.779, 2.92], [5.831, 9.059, 4.067], [9.457, 7.174, 7.599], [8.746, 8.41, 0.178], [2.334, 5.989, 8.071], [3.233, 1.177, 0.407], [5.397, 7.396, 9.624], [0.396, 10.494, 7.457]], "Ti": [[9.632, 3.554, 10.554], [5.014, 5.87, 5.892], [1.257, 1.967, 3.3], [9.901, 2.153, 5.461]]}}, "run_times": ["melt and quench on the learned potential PET-MAD-S 1.6 (with VASP's single points, to correct its pressure), 6 runs (99 to 103 atoms): 4,525 to 6,183 s each on 4 vCPUs (AMD EPYC, Intel Xeon).", "r²SCAN+rVV10 relaxation in VASP, 6 runs (99 to 103 atoms): 1,113 to 4,307 s each on 16 vCPUs (AMD EPYC, Intel Xeon).", "r²SCAN response to a field in VASP, 4 runs (99 to 100 atoms): 1,209 to 3,255 s each on 16 vCPUs (AMD EPYC, Intel Xeon).", "r²SCAN response to a field in VASP (again, by damped steps, as the Born charges had missed their sum rule), 3 runs (99 to 100 atoms): 1,756 to 2,871 s each on 16 vCPUs (AMD EPYC, Intel Xeon).", "r²SCAN+rVV10 force constants in VASP, 4 runs (99 to 100 atoms): 1,026 to 1,586 s each on 16 vCPUs (AMD EPYC, Intel Xeon).", "r²SCAN+rVV10 elastic constants in VASP, 6 runs (99 to 103 atoms): 1,699 to 2,711 s each on 16 vCPUs (AMD EPYC, Intel Xeon).", "HSE06 levels in VASP, 4 runs (99 to 100 atoms): 226 to 337 s each on 16 vCPUs (AMD EPYC, Intel Xeon).", "r²SCAN optical spectrum in VASP, 4 runs (99 to 100 atoms): 489 to 1,766 s each on 16 vCPUs (AMD EPYC, Intel Xeon)."]}